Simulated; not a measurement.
{"formula": "Mg4Au3As", "space_group": "R-3m", "property": "optical response and colour of a metal", "method": {"name": "r²SCAN", "program": "dft", "known_error": "In our tests on 21 metals, its reflectance near 633 nm missed the measured one by 4 percentage points in the median, but by 19 to 28 in copper, TiN and AuAl₂, and in an earlier test by 38 in VN."}, "notes": ["The spectrum is that of independent particles, without local fields or spin–orbit coupling. The free electrons' damping isn't calculated, but taken as 0.1 eV. The transitions between bands are smeared by 0.1 eV, and their lifetimes, which would smooth peaks and dips, are left out.", "A reflectance is a flat surface's at normal incidence, and the colour is that of its mirror reflection in daylight. They and ε are means over polarisations. The film is free-standing and has that mean ε, and the sunlight is AM1.5G. The sphere is far smaller than the wavelength, and a value for a range is a mean over photon energy.", "r²SCAN puts the filled d bands of Au too high, so any transitions from them begin too low, in a true metal by some tenths of an eV.", "The lowest plasmon is taken as the first energy at which ε₁ rises through zero with an ε₂ under 2, or under 5 if that zero is sharp. The strongest peak of energy loss can lie far higher. Over 8 eV ε₁ often grazes zero, so the plasmon can be many eV wide, and another zero could have counted. Its energy hasn't been tested against measurement."], "values": {"unscreened_plasma_energy_of_free_electrons_eV": 6.24, "least_unscreened_plasma_energy_over_polarisations_eV": 6.18, "polarisation_of_plasmon_and_onset": "none, as they are those of the mean ε", "lowest_plasmon_eV": 11.19, "interband_onset_eV": null, "reflectance_percent": {"450 nm": 65, "550 nm": 72, "633 nm": 77, "650 nm": 78}, "permittivity_at_633_nm": {"ε1": -18, "ε2": 14}, "interband_ε2": {"0.5 eV": 83, "0.75 eV": 65, "1 eV": 56, "1.25 eV": 44, "1.5 eV": 27, "2 eV": 13, "3 eV": 8.2, "5 eV": 4.3}, "plasmonic_quality_−ε1/ε2_at_633_nm": 1.3, "colour_CIELAB": {"L*": 88, "a*": 1, "b*": 5, "C*": 5}, "sunlight_absorbed_by_an_opaque_piece_percent": 24, "daylight_through_a_10_nm_film_percent": 27, "width_of_hyperbolic_range_eV": 0.0, "absorption_of_a_small_sphere_in_water_um2_per_um3": {"400 to 700 nm": 17, "700 to 1350 nm": 2.4}, "mean_interband_ε2_from_800_to_2500_nm": 54}, "structure": {"cell": {"a": 4.624, "c": 23.463}, "sites": [["Mg", "6c", 0, 0, 0.1223], ["Mg", "6c", 0, 0, 0.3768], ["Au", "3a", 0, 0, 0], ["Au", "6c", 0, 0, 0.2595], ["As", "3b", 0, 0, 0.5]], "relaxed_in": "r²SCAN", "starting_structure": "a calculated one from the Alexandria database"}, "ground_state": {"method": "r²SCAN", "program": "dft", "energy_above_hull_meV_per_atom": 116, "magnetic_order": "none"}, "notes_on_the_results": {"notes": ["The free electrons' plasma energy is 6.24 eV (6.3 across c and 6.2 along c). With the transitions between bands, the lowest plasmon lies at 11.19 eV, where the mean ε₁ rises through zero and ε₂, with the free electrons' part, is 1.3.", "The mean ε₂ of the transitions between bands is already over 1 at 0.3 eV, the lowest energy that is looked at, so no onset is given. A clear window, in which it stays under 1 just above the plasmon, is looked for only where the plasmon lies under 5 eV.", "The absorption of a small sphere of it in water has no strong, clear peak between 0.5 and 5 eV, but rises to 119 μm² per μm³ by 5 eV. The sphere's plasmon needs ε₁ near −3.5 and a small ε₂."]}, "run_times": {"this_property": ["r²SCAN single point with independent-particle optics (8 atoms, 500 k-points, 101 bands, k·p interpolation between the k-points): 60 s on 4 vCPUs (AMD EPYC)."]}}